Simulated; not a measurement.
{"formula": "HfZr2N4", "space_group": "Cmcm", "property": "electric field gradients and quadrupole couplings", "method": {"name": "r²SCAN", "program": "dft", "known_error": "In our tests on 74 crystals, 83 quadrupole couplings of various elements lay typically 10% from the measured ones, and within 25% four times in five, though small ones can be far off."}, "notes": ["The gradients are for atoms at rest. Vzz is the tensor's principal value of largest size. A coupling is the size of eQVzz/h, for the isotope's tabulated quadrupole moment Q (Stone, IAEA, INDC(NDS)-0833, 2021). A site's number counts its element's sites in the structure's order.", "Spin–orbit coupling is left out, which can move the gradients at and beside Hf. In our tests it moved some heavy elements' by next to nothing, and Bi's in Bi₂Se₃ by over half."], "caution": "The crystal's structure or ground state is in some doubt; see the notes after the results.", "values": {"sites": {"Hf": {"Vzz_1e21_V_per_m2": 39.7, "asymmetry": 0.78, "isotope": "177Hf", "quadrupole_coupling_size_MHz": 3232, "highest_NQR_line_MHz": 648}, "Zr": {"Vzz_1e21_V_per_m2": 3.49, "asymmetry": 0.25, "isotope": "91Zr", "quadrupole_coupling_size_MHz": 14.8, "highest_NQR_line_MHz": 4.4}, "N1": {"Vzz_1e21_V_per_m2": 2.63, "asymmetry": 0.28, "Vzz_axis": "at 89° to its shortest bond (to Zr)", "isotope": "14N", "quadrupole_coupling_size_MHz": 1.3, "highest_NQR_line_MHz": 1.07}, "N2": {"Vzz_1e21_V_per_m2": -1.63, "asymmetry": 0.46, "Vzz_axis": "along c", "isotope": "14N", "quadrupole_coupling_size_MHz": 0.805, "highest_NQR_line_MHz": 0.696}, "N3": {"Vzz_1e21_V_per_m2": -1.57, "asymmetry": 0.1, "Vzz_axis": "at 74° to its shortest bond (to Zr)", "isotope": "14N", "quadrupole_coupling_size_MHz": 0.774, "highest_NQR_line_MHz": 0.599}}}, "structure": {"cell": {"a": 3.112, "b": 10.432, "c": 10.482}, "sites": [["Hf", "4c", 0, 0.1163, 0.25], ["Zr", "8f", 0, 0.3686, 0.0742], ["N", "4a", 0, 0, 0], ["N", "4c", 0, 0.4769, 0.25], ["N", "8f", 0, 0.271, 0.6224]], "relaxed_in": "r²SCAN", "starting_structure": "a calculated one from the Alexandria database"}, "ground_state": {"method": "r²SCAN", "program": "dft", "energy_above_hull_meV_per_atom": 59, "magnetic_order": "none"}, "notes_on_the_results": {"notes": ["By Löwdin's projections, N1's p orbital along the axis of Vzz holds 1.38 electrons, and the two across it 1.44 each on average; N2's p orbital along the axis of Vzz holds 1.46 electrons, and the two across it 1.41 each on average; N3's p orbital along the axis of Vzz holds 1.47 electrons, and the two across it 1.40 each on average. These counts move charge from anions to cations, so they compare only between sites with like neighbours, and to about 0.03 electron. In our tests an imbalance of under 0.2 electron followed the gradient poorly.", "The remaining notes are on the crystal's structure and ground state.", "In r²SCAN, a gap as narrow as this crystal's is often half the real one, or less."]}, "run_times": {"this_property": ["r²SCAN single point with electric field gradients (14 atoms, 240 k-points): 11 s on 4 vCPUs (AMD EPYC).", "r²SCAN single point (14 atoms, 240 k-points): 20 s on 4 vCPUs (AMD EPYC).", "Together these used 2.1 vCPU-minutes."]}}